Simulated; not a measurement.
{"material": "amorphous In₀.₇Ti₀.₃O₁.₆₅ on 4H-SiC", "family": "amorphous insulators on GaN and silicon carbide", "design": {"channel": "4H-SiC", "host": "In", "guest": "Ti", "share": 0.3, "nitrogen": 0}, "what": "one cell of amorphous In₀.₇Ti₀.₃O₁.₆₅", "formula": "In30Ti13O71", "method": "Quenched from the melt with the learned potential PET-MAD, which also gave the vibrations, and relaxed with its cell in r²SCAN (our DFT code). The gap with vibrations is from one snapshot, so its difference from the gap at rest is noisy. A gap is at Γ. It passes over one filled level for every 20 anions, and up to as many empty ones that are spread over fewer than ten atoms. The optical permittivity is from r²SCAN in VASP.", "check_against_measurements": {"summary": "Barriers for holes were compared with 18 photoemission values from three groups, mostly of simple oxides on GaN. A change of insulator within one group's values was 0.63 eV off, against 1.03 eV for predicting no change, but among the metal oxides alone it was hardly better than predicting no change. Barriers for electrons failed the same check (1.6 eV off, no better than no change), and oxynitrides, the interface's own dipole and the other properties are unchecked.", "properties": {"barrier for holes": {"bar": "missed, with an error in a change of 0.63 eV, where 0.5 was allowed and predicting no change gives 1.03", "least_change_taken_as_resolved": "0.65 eV"}}, "failed": {"barrier for electrons": "an error in a change of 1.63 eV, against a bar of 0.50 and 1.60 for predicting no change"}}, "known_limit": "Against 12 measured cases on GaN and SiC, ten of this method's conduction edges were within about 0.8 eV, as often high as low. MgO's was about 3 eV too low, and that of an oxide of Al and Ti 1.5 eV too high. So a change in the barrier for electrons between insulators was no better than predicting none.", "caveats": ["By our own rule, a cell is partly crystallised if its cations' strongest Bragg peak is over half a perfect crystal's. Glassy ones have 0.15 to 0.4 of it, and some lie between.", "The hybrid's gaps of these glasses can miss those of real films by about 2 eV either way. Silica's is 9.9 eV against a measured 8.9 (Afanas'ev and Stesmans, 2000), and MgO's barriers on GaN are 2.3 eV for holes and 0.1 for electrons, against a measured 1.2 and 2.8 (Supardan and colleagues, 2019)."], "quench_ps": 13.8, "partly_crystallised": false, "density_g_cm3": 5.532, "optical_permittivity_zz": 4.373, "gap_ev": {"r2scan": 2.222, "hse06": 3.22, "dielectric_dependent_pbe0": 3.76, "dielectric_dependent_pbe0_with_vibrations": 3.571}, "cations": {"In": {"anions_around": 5.433, "median_bond_angstrom": 2.161}, "Ti": {"anions_around": 5.154, "median_bond_angstrom": 1.874}}, "largest_force_left_ev_angstrom": 0.056, "structure_from_learned_potential": {"lattice_angstrom": [[11.658, 0.0, 0.0], [0.0, 11.658, 0.0], [0.0, 0.0, 11.658]], "sites_fractional": [["O", 0.9646, 0.6873, 0.599], ["In", 0.1702, 0.2976, 0.5738], ["O", 0.1503, 0.0446, 0.8564], ["O", 0.6766, 0.3255, 0.7992], ["In", 0.4067, 0.5186, 0.6614], ["O", 0.38, 0.6049, 0.5056], ["Ti", 0.2533, 0.1684, 0.8569], ["Ti", 0.6957, 0.4459, 0.7], ["In", 0.6886, 0.0526, 0.0822], ["O", 0.1551, 0.3942, 0.3931], ["O", 0.5541, 0.4312, 0.6194], ["In", 0.0032, 0.076, 0.755], ["O", 0.8485, 0.3797, 0.2567], ["Ti", 0.7885, 0.6271, 0.8425], ["O", 0.4158, 0.4265, 0.3564], ["Ti", 0.2798, 0.5033, 0.4227], ["In", 0.6154, 0.6656, 0.111], ["In", 0.5049, 0.3124, 0.4877], ["O", 0.3413, 0.9272, 0.6471], ["Ti", 0.9775, 0.095, 0.1456], ["O", 0.6729, 0.1752, 0.2056], ["O", 0.4088, 0.632, 0.7927], ["O", 0.385, 0.1207, 0.787], ["O", 0.8424, 0.489, 0.7879], ["O", 0.7596, 0.6221, 0.9937], ["Ti", 0.7289, 0.9467, 0.845], ["O", 0.9303, 0.7056, 0.8402], ["O", 0.3274, 0.8538, 0.911], ["Ti", 0.389, 0.4703, 0.2048], ["O", 0.7033, 0.5407, 0.2071], ["O", 0.4865, 0.357, 0.1343], ["In", 0.1291, 0.3633, 0.0701], ["O", 0.0436, 0.4763, 0.192], ["O", 0.2048, 0.723, 0.6819], ["O", 0.5561, 0.1812, 0.6292], ["O", 0.0499, 0.768, 0.2996], ["O", 0.0139, 0.1513, 0.5927], ["In", 0.1265, 0.643, 0.1864], ["Ti", 0.0075, 0.415, 0.3402], ["O", 0.1432, 0.0172, 0.3107], ["O", 0.3272, 0.3858, 0.567], ["In", 0.8708, 0.5074, 0.1002], ["In", 0.5537, 0.1972, 0.8054], ["O", 0.0272, 0.401, 0.6147], ["In", 0.6107, 0.7747, 0.4451], ["In", 0.9101, 0.8302, 0.694], ["Ti", 0.7513, 0.0018, 0.5416], ["O", 0.9389, 0.5415, 0.3952], ["O", 0.8997, 0.9529, 0.8438], ["O", 0.265, 0.2856, 0.9649], ["O", 0.5379, 0.7395, 0.9657], ["In", 0.6571, 0.3564, 0.1748], ["O", 0.9105, 0.0799, 0.2901], ["O", 0.2125, 0.8141, 0.451], ["In", 0.0205, 0.389, 0.793], ["In", 0.0785, 0.6293, 0.9211], ["O", 0.0304, 0.9544, 0.0928], ["O", 0.0725, 0.2113, 0.1383], ["O", 0.5671, 0.7709, 0.268], ["In", 0.4414, 0.8816, 0.2136], ["In", 0.4463, 0.9905, 0.934], ["O", 0.5292, 0.9698, 0.0924], ["In", 0.7926, 0.2166, 0.3313], ["In", 0.3702, 0.6745, 0.9678], ["O", 0.7607, 0.0098, 0.692], ["O", 0.1671, 0.258, 0.7575], ["O", 0.977, 0.671, 0.0762], ["O", 0.8543, 0.8843, 0.5088], ["O", 0.3499, 0.1645, 0.2164], ["O", 0.0575, 0.9257, 0.6692], ["Ti", 0.0996, 0.6131, 0.6382], ["O", 0.8598, 0.1311, 0.0515], ["In", 0.4632, 0.0377, 0.5881], ["In", 0.9335, 0.837, 0.9887], ["O", 0.7632, 0.3775, 0.033], ["O", 0.6488, 0.3462, 0.3711], ["O", 0.9573, 0.2763, 0.4107], ["O", 0.652, 0.5883, 0.758], ["O", 0.6891, 0.1035, 0.8987], ["In", 0.0359, 0.1063, 0.4226], ["O", 0.2177, 0.6052, 0.0306], ["In", 0.9262, 0.7245, 0.4277], ["In", 0.5543, 0.7487, 0.7765], ["O", 0.4309, 0.1521, 0.4442], ["In", 0.8891, 0.2809, 0.586], ["O", 0.7412, 0.7894, 0.7782], ["In", 0.8, 0.2514, 0.9208], ["O", 0.9156, 0.2362, 0.7867], ["O", 0.4482, 0.5912, 0.1197], ["O", 0.7754, 0.4161, 0.5658], ["O", 0.6087, 0.9549, 0.4909], ["In", 0.2024, 0.8817, 0.7669], ["O", 0.3563, 0.9517, 0.3501], ["O", 0.1071, 0.8129, 0.9203], ["In", 0.7549, 0.4955, 0.3871], ["O", 0.0093, 0.4412, 0.9652], ["O", 0.2041, 0.1677, 0.4576], ["O", 0.4932, 0.1907, 0.9796], ["O", 0.1264, 0.535, 0.7774], ["Ti", 0.1844, 0.8672, 0.3171], ["O", 0.3039, 0.0755, 0.0109], ["O", 0.7579, 0.8996, 0.003], ["In", 0.3382, 0.7687, 0.5633], ["O", 0.2647, 0.8305, 0.1723], ["O", 0.5198, 0.7609, 0.5966], ["In", 0.1968, 0.9315, 0.0265], ["O", 0.751, 0.6708, 0.4305], ["O", 0.7855, 0.1481, 0.4972], ["O", 0.163, 0.575, 0.5102], ["Ti", 0.3112, 0.106, 0.3526], ["O", 0.2807, 0.3766, 0.1536], ["O", 0.2679, 0.5756, 0.2829], ["Ti", 0.379, 0.2392, 0.0798], ["O", 0.5656, 0.9336, 0.8121]]}, "structure_after_r2scan": {"lattice_angstrom": [[11.958, 0.055, 0.322], [0.055, 11.432, 0.357], [0.322, 0.357, 11.444]], "sites_fractional": [["O", 0.9813, 0.6973, 0.5982], ["In", 0.1876, 0.3092, 0.5685], ["O", 0.1538, 0.037, 0.8745], ["O", 0.6751, 0.3368, 0.8012], ["In", 0.417, 0.5536, 0.6458], ["O", 0.3771, 0.6286, 0.4786], ["Ti", 0.2585, 0.1616, 0.8583], ["Ti", 0.6938, 0.4582, 0.6898], ["In", 0.6873, 0.0471, 0.0911], ["O", 0.165, 0.3946, 0.394], ["O", 0.5614, 0.4559, 0.609], ["In", 0.0268, 0.0885, 0.7533], ["O", 0.8534, 0.3915, 0.258], ["Ti", 0.7899, 0.6386, 0.8334], ["O", 0.4085, 0.4258, 0.3508], ["Ti", 0.288, 0.5149, 0.4186], ["In", 0.6091, 0.676, 0.1088], ["In", 0.5046, 0.3194, 0.4944], ["O", 0.3454, 0.9436, 0.6403], ["Ti", 0.9718, 0.0877, 0.1389], ["O", 0.6735, 0.1724, 0.2116], ["O", 0.4341, 0.6171, 0.8071], ["O", 0.3938, 0.1151, 0.7945], ["O", 0.8387, 0.496, 0.7795], ["O", 0.7506, 0.626, 0.9855], ["Ti", 0.7344, 0.9557, 0.8394], ["O", 0.928, 0.716, 0.8381], ["O", 0.324, 0.8499, 0.9187], ["Ti", 0.3775, 0.4581, 0.1956], ["O", 0.6938, 0.5448, 0.2044], ["O", 0.4743, 0.341, 0.146], ["In", 0.1297, 0.3622, 0.0573], ["O", 0.0555, 0.4613, 0.1929], ["O", 0.2521, 0.7201, 0.6896], ["O", 0.558, 0.2008, 0.635], ["O", 0.0508, 0.7603, 0.2977], ["O", 0.9509, 0.0976, 0.5887], ["In", 0.1166, 0.6338, 0.1818], ["Ti", 0.0201, 0.4136, 0.3494], ["O", 0.1412, 0.9973, 0.3268], ["O", 0.3436, 0.3966, 0.571], ["In", 0.8602, 0.5044, 0.0962], ["In", 0.5511, 0.2112, 0.813], ["O", 0.0229, 0.3652, 0.6038], ["In", 0.6139, 0.7799, 0.4428], ["In", 0.9312, 0.8469, 0.6864], ["Ti", 0.7634, 0.0117, 0.5407], ["O", 0.9432, 0.5432, 0.3929], ["O", 0.8978, 0.9622, 0.832], ["O", 0.2632, 0.2855, 0.9507], ["O", 0.5283, 0.7628, 0.9687], ["In", 0.6372, 0.3591, 0.1808], ["O", 0.914, 0.0752, 0.2927], ["O", 0.1821, 0.7835, 0.4775], ["In", 0.9966, 0.4116, 0.7735], ["In", 0.074, 0.6272, 0.9171], ["O", 0.0216, 0.9423, 0.0965], ["O", 0.0724, 0.1979, 0.1173], ["O", 0.5629, 0.7778, 0.2686], ["In", 0.4307, 0.8869, 0.2215], ["In", 0.4511, 0.9738, 0.937], ["O", 0.5249, 0.9786, 0.0967], ["In", 0.8022, 0.2204, 0.3142], ["In", 0.3691, 0.669, 0.9683], ["O", 0.7471, 0.0339, 0.6917], ["O", 0.1683, 0.2202, 0.7379], ["O", 0.9667, 0.6612, 0.0796], ["O", 0.863, 0.886, 0.5136], ["O", 0.3509, 0.135, 0.2338], ["O", 0.0848, 0.9297, 0.6754], ["Ti", 0.1299, 0.6542, 0.6231], ["O", 0.8554, 0.1276, 0.0503], ["In", 0.4898, 0.0382, 0.6203], ["In", 0.9295, 0.8368, 0.9868], ["O", 0.7555, 0.3737, 0.0394], ["O", 0.6419, 0.3547, 0.3698], ["O", 0.9637, 0.268, 0.4044], ["O", 0.6648, 0.6074, 0.741], ["O", 0.6798, 0.105, 0.9055], ["In", 0.0365, 0.0976, 0.4272], ["O", 0.212, 0.5938, 0.0242], ["In", 0.921, 0.7206, 0.4328], ["In", 0.5579, 0.7546, 0.7749], ["O", 0.4304, 0.1481, 0.4614], ["In", 0.8786, 0.266, 0.5844], ["O", 0.7397, 0.8038, 0.7814], ["In", 0.7937, 0.2542, 0.9199], ["O", 0.9169, 0.2395, 0.7882], ["O", 0.4507, 0.5807, 0.1102], ["O", 0.7807, 0.4175, 0.5603], ["O", 0.6252, 0.9529, 0.5041], ["In", 0.2195, 0.8809, 0.7721], ["O", 0.3538, 0.9233, 0.3821], ["O", 0.1062, 0.808, 0.9251], ["In", 0.7556, 0.4971, 0.381], ["O", 0.0044, 0.4432, 0.9579], ["O", 0.1978, 0.1571, 0.4704], ["O", 0.4826, 0.2057, 0.9819], ["O", 0.108, 0.5531, 0.759], ["Ti", 0.1758, 0.8469, 0.331], ["O", 0.3074, 0.0694, 0.0187], ["O", 0.7579, 0.8979, 0.0085], ["In", 0.3472, 0.8012, 0.5379], ["O", 0.2654, 0.8321, 0.1836], ["O", 0.5128, 0.7477, 0.595], ["In", 0.1904, 0.9273, 0.034], ["O", 0.7518, 0.6746, 0.4253], ["O", 0.7636, 0.1634, 0.4849], ["O", 0.1724, 0.5463, 0.5332], ["Ti", 0.3184, 0.0922, 0.3845], ["O", 0.2741, 0.3554, 0.1498], ["O", 0.263, 0.5784, 0.2721], ["Ti", 0.3668, 0.2236, 0.0857], ["O", 0.5599, 0.9438, 0.7904]]}, "run_times": ["r²SCAN and HSE06 on the channel's crystal in our DFT code (8 atoms): 8 s on 16 vCPUs (Intel Xeon).", "melt, quench and vibrations of the glass with PET-MAD, 6 runs (114 atoms): 1,608 to 2,922 s each on 4 vCPUs (AMD EPYC, Intel Xeon).", "r²SCAN relaxation of the glass in our DFT code, 6 runs (114 atoms): 262 to 987 s each on 16 vCPUs (AMD EPYC, Intel Xeon).", "levels of the glass in our DFT code, once with HSE06 and twice with dielectric-dependent PBE0, 6 runs (114 atoms): 445 to 1,328 s each on 16 vCPUs (AMD EPYC, Intel Xeon).", "melt and quench of the insulator on the channel with PET-MAD, 10 runs (286 atoms): 1,519 to 1,803 s each on 16 vCPUs (AMD EPYC).", "r²SCAN relaxation of the stack in our DFT code, 10 runs (382 atoms): 221 to 742 s each on 16 vCPUs (AMD EPYC, Intel Xeon)."]}